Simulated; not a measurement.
{"formula": "AgCu2AsS4", "space_group": "I-42m", "property": "self-trapping of a carrier as a small polaron", "of": {"carrier": "hole"}, "method": {"name": "r²SCAN supercell at one k-point, searched from several distortions in PBEsol, with the carrier's self-interaction avoided by taking its energy from an orbital of the distorted, neutral cell and its forces from a run with a twentieth of it", "program": "VASP 6.6.1, with our DFT code for the permittivities", "known_error": "In 34 cases in oxides and halides, of which only three were free holes, it agreed with measurement on whether a carrier traps itself."}, "notes": ["A starting distortion around a single atom was calculated for Cu and S, and for no other element.", "The remaining notes are on the crystal's structure and ground state.", "r²SCAN puts Cu's and Ag's filled d levels too high, so such a compound's gap is typically 0.6 to 1.1 eV too narrow, and can close."], "structure": {"cell": {"a": 5.53, "c": 10.172}, "sites": [["Ag", "2a", 0, 0, 0], ["Cu", "4d", 0, 0.5, 0.25], ["As", "2b", 0, 0, 0.5], ["S", "8i", 0.2265, 0.2265, 0.3661]], "relaxed_in": "r²SCAN", "starting_structure": "a calculated one from the Alexandria database"}, "values": {"trapping_energy_eV": 0.0}, "ground_state": {"method": "r²SCAN", "program": "our DFT code", "energy_above_hull_meV_per_atom": 21, "magnetic_order": "none"}, "notes_on_the_results": {"notes": ["The supercell has 48 atoms, and its images lie 10.1 Å apart. In that cell, at one mean-value k-point, away from Γ, VASP relaxed six starting distortions with PBEsol, in which none bound the hole, and then the likeliest of them with r²SCAN. In r²SCAN, at that k-point, the undistorted cell's highest filled orbital is 58% on Cu, 33% on S and 6% on Ag, counting only what lies within spheres about the atoms.", "No self-trapped hole was found. From the likeliest starting structure it spread too far to count as localised in both functionals, even when the forces that it exerts on the atoms were artificially increased. So the trapping energy is given as 0. A large polaron, wider than the cell, isn't ruled out."]}, "run_times": {"this_property": ["Our DFT code, r²SCAN single point (8 atoms, 75 k-points): 4 s on 4 vCPUs (AMD EPYC 9R45).", "Our DFT code, r²SCAN DFPT permittivity and Born charges with their ground state (8 atoms, 75 k-points): 13 min on 4 vCPUs (Intel Xeon Platinum 8488C).", "Our DFT code, r²SCAN DFPT Γ-point phonons with their ground state (8 atoms, 75 k-points): 22 min on 4 vCPUs (Intel Xeon 6975P-C).", "pydefect, finite-size charge corrections: 2 s on 4 vCPUs (Intel Xeon)."]}}